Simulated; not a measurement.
{"formula": "CmFeC2", "space_group": "Amm2", "property": "relaxed structure and formation energy", "method": {"name": "r²SCAN", "program": "dft", "known_error": "On compounds of Pa to Cm in our tests, with or without rVV10, it missed over 50 measured formation enthalpies by 0.07 to 0.08 eV per atom and 147 volumes by 2.2% on average."}, "notes": ["DFT took every step of the relaxation. No distortion of lower symmetry was looked for, except any that an order of spins or orbitals brings, so the crystal may be unstable against one.", "The values with spin–orbit coupling rest on a further run, with no atom moved and the spins started along c. All the others leave it out. With Pa to Cm we haven't tested the coupling's effect on the formation energy against measurement, and it can differ much between functionals and between programs.", "The hull is built from a list of measured and predicted phases of these elements, in the same method. Most of those were relaxed by a learned potential and then loosely by DFT, which in a few left the potential's cell as it was.", "In our tests the cohesive energies of 22 transition metals missed by 0.4 eV per atom on average, and a compound carries its elements' errors in proportion.", "In our tests the cohesive energies of Th to Cm missed by up to 1 eV per atom.", "The density takes Cm's mass number as 247.", "Nearly all the compounds of Cm from which the hull is built are copies of like elements' compounds, so a missing competing phase is likelier than usual.", "r²SCAN puts the magnetic metals Cr, Fe and Co too low in energy beside many of their compounds, so one that has been made can seem unstable, most of all where that element is among its competing phases. In our tests, the formation energies of CoSb, Co₂P, Zr₂Co, HfCo₂, FeGe, FeSi and Cr₃Si lay about 0.1 to 0.2 eV per atom above measured ones, but those of Pt's alloys with Cr or Fe (CrPt₃, FePt, FePt₃ and Fe₃Pt) lay about as far below.", "Curium has no stable isotope, so this crystal is radioactive.", "r²SCAN can give a metal moments that are too large, or that the real one lacks, and can choose the wrong order."], "caution": "Some of these results are doubtful; see the notes after them.", "values": {"formation_energy_eV_per_atom": -0.155, "energy_above_hull_meV_per_atom": 23, "cohesive_energy_eV_per_atom": 6.07, "band_gap_eV": 0.0, "states_at_fermi_level_per_eV_per_atom": 0.1, "unenhanced_sommerfeld_coefficient_mJ_per_K2_per_mol_of_atoms": 0.24, "density_g_per_cm3": 10.4, "volume_Å3_per_atom": 13.05, "magnetic_order": "antiferromagnetic", "kind_of_order_is_decided_in_this_method": true, "net_moment_μB_per_formula_unit": 0.0, "formation_energy_with_spin_orbit_eV_per_atom": -0.15, "band_gap_with_spin_orbit_eV": 0.0, "states_at_fermi_level_with_spin_orbit_per_eV_per_atom": 0.11, "dimensions_of_bonding": 3, "is_polar": true, "nearest_neighbours_Å": {"C–C": 1.41, "Fe–C": 1.93, "Cm–C": 2.66}, "neighbours": {"Cm": "8 C (4 at 2.66 and 4 at 2.80 Å) and 6 Fe (4 at 3.03 and 2 at 3.09 Å)", "Fe": "4 C (2 at 1.93 and 2 at 1.97 Å) and 6 Cm (4 at 3.03 and 2 at 3.09 Å)", "C": "1 C at 1.41 Å, 2 Fe at 1.93 and 1.97 Å and 4 Cm (2 at 2.66 and 2 at 2.80 Å)"}, "shortest_distances_of_other_pairs_Å": {"Cm–Cm": 3.74, "Fe–Fe": 3.74}, "lowest_mixture_of_other_formulas": [{"formula": "Cm4C7", "space_group": "P2_1/c", "share_of_atoms": 0.688, "formation_energy_eV_per_atom": -0.259, "structure_is_by_analogy": true}, {"formula": "Fe", "share_of_atoms": 0.25}, {"formula": "C", "share_of_atoms": 0.062}], "energy_above_that_mixture_meV_per_atom": 23}, "structure": {"cell": {"a": 3.864, "b": 4.541, "c": 5.949}, "sites": [["Cm", "2a", 0, 0, 0], ["Fe", "2b", 0.5, 0, 0.4058], ["C", "4e", 0.5, 0.1552, 0.7152]], "relaxed_in": "r²SCAN", "before_relaxation": {"source": "a calculated one, made by putting other elements into a structure from the Materials Project or the Crystallography Open Database, with its cell estimated from like compounds, by learned potentials and a fit to DFT's volumes", "space_group": "Amm2", "cell": {"a": 3.789, "b": 4.538, "c": 6.055}, "sites": [["Cm", "2a", 0, 0, 0], ["Fe", "2b", 0.5, 0, 0.3919], ["C", "4e", 0.5, 0.1552, 0.7019]]}}, "notes_on_the_results": {"notes": ["The states at the Fermi level are averaged over about 0.1 eV. Its bands overlap so little that this average may be what gives it most of them, so they and the Sommerfeld coefficient are only rough.", "Through its 8 C, Cm shares faces with 2 Cm, edges with 4 Cm and 8 Fe, and corners with 8 Cm. Through its 4 C, Fe shares edges with 8 Cm, and corners with 4 Fe (Fe–C–Fe 147°).", "The formation energy is relative to antiferromagnetic distorted double hcp Cm, ferromagnetic bcc Fe and graphite.", "Another structure of this formula, one built by analogy with a form of SmCoC₂, in space group Cc, lies 19 meV per atom below the crystal. That structure has a formation energy of −0.174 eV per atom and 12.8 Å³ per atom, and is listed with 8 atoms in its primitive cell. On its own mesh of k-points, that structure's gap is zero in r²SCAN.", "The relaxed crystal is itself among the listed phases, one built by analogy with a form of SmFeC₂.", "In its magnetic order, a distortion strains the crystal by up to 0.9% and shifts atoms by up to 0.02 Å, which is averaged out in the structure that is given.", "It has no gap, as the valence and conduction bands overlap, by at least 0.08 eV.", "With spin–orbit coupling it has no gap, as the valence and conduction bands overlap by at least 0.11 eV. Without it there is none, as they overlap by at least 0.08 eV. The two overlaps come from different k-points, so a change in them needn't all be the coupling's."]}, "run_times": {"relaxation_and_ground_state": ["r²SCAN single point, 19 runs (spin-polarised): from 21 s (4 atoms, 150 k-points) to 2.2 min (8 atoms, 300 k-points, light settings) on 4 vCPUs (Intel Xeon), summing to 19 min.", "r²SCAN single point, 7 runs (spin-polarised): from 36 s (16 atoms, 180 k-points, light settings) to 2.1 min (8 atoms, 936 k-points) on 16 vCPUs (Intel Xeon), summing to 8.4 min.", "r²SCAN relaxation, 6 runs (spin-polarised): from 64 s (4 atoms, 672 k-points, 7 steps) to 7.2 min (4 atoms, 4,050 k-points, 10 steps) on 16 vCPUs (Intel Xeon), summing to 23 min.", "r²SCAN single point with band energies, 4 runs (8 atoms, 936 k-points, spin-polarised): from 81 s (bands at 15 k-points) to 2.8 min (bands at 543 k-points) on 16 vCPUs (Intel Xeon), summing to 8.4 min.", "r²SCAN single point with density of states (8 atoms, 200 k-points, 1,600-point k-mesh for the density of states, spin-polarised): 50 s on 16 vCPUs (Intel Xeon).", "r²SCAN+SOC single point with density of states (8 atoms, 200 k-points, 1,600-point k-mesh for the density of states): 5.0 min on 16 vCPUs (Intel Xeon).", "r²SCAN+SOC single point with band energies (8 atoms, 200 k-points, bands at 15 k-points): 2.8 min on 16 vCPUs (Intel Xeon).", "Together these used 14 vCPU-hours."]}}